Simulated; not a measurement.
{"subject": "A step of wet etching: the Ge–Si bond of Ge(SiH₃)(OH)₂–SiH₃, attacked in water by HOCl, as an oxidant, with 3 further water molecules", "context": "The cluster is a free molecule that stands for one site of SiGe, with no lattice to hold it. The etchant is met in hypochlorite baths. Clusters and etchants are crossed systematically, so this needn't be a workable etch, and one step's rate isn't a film's etch rate.", "cluster_smiles": "[OH][Ge:1]([OH])([SiH3])[SiH3:2]", "etchant_smiles": "[OH:3][Cl:4]", "numbered_atoms": "1 is the centre, 2 leaves it, and 3 or an atom like it attacks, and parts from 4. Protons on N, O, S and halogens are free to move, so the names are of the starting forms.", "total_charge": 0, "method": {"search": "A learned potential (OrbMol-v2), with a correction for the solvent that we fitted to DFT, searched at random for the complexes, intermediates and saddles, with protons passing directly or by way of the other molecules. It kept only paths on which the named etchant breaks the named bond, though a water may bind the centre too, and which leave the cluster's other bonds whole. So an attack by another of the molecules, on another bond or on a capping group may be faster. Most of that search ran on a quicker network that we taught to copy the potential, which then refined the lowest. All structures are closed shells, so no path by way of radicals, or of the solid's own electrons and holes, was searched.", "structures_and_vibrations": "B3LYP-D4 in PySCF, in a C-PCM continuum of water with SMD's radii (but at least 2 Å for metals), then converged the lowest candidates, followed each saddle downhill to both its ends by relaxations in short steps, and gave the vibrations, by differences of its forces. Its basis is def2-SVP on H to F, and def2-TZVP on heavier atoms without the main groups' f functions, with diffuse functions on N, chalcogens and halogens. Every structure, vibration and energy here is from DFT or beyond. ", "energies": "Final energies are single points by PySCF, in the def2-TZVPD basis with density fitting, in SMD's continuum of water at 25 °C, with SMD18's radii for Br and I and at least 2 Å for each metal. Elements past Kr have def2's scalar-relativistic core potentials, and there is no other relativity, no spin–orbit coupling and no counterpoise correction. The second continuum is C-PCM, with 1.2 times the van der Waals radii (1.32 Å for H, and at least 2.4 Å for metals) and no surface tensions. The values in a vacuum are on the same structures. There most ions with two or more negative charges don't bind their last electrons, which only the basis holds in. CCSD(T) is a composite estimate of its basis limit in a vacuum, with ωB97M-V's solvation energy added: Hartree–Fock in quadruple zeta, MP2's correlation extrapolated from triple and quadruple zeta (both by PySCF), and Psi4's DLPNO-CCSD(T) less its local MP2 in triple zeta, with its normal cut-offs, but for a tight one on pairs and looser ones on triples. The bases are jun-cc-pV(n+d)Z for H, B to F and Al to Cl, cc-pwCVnZ for the d block, and aug-cc-pwCVnZ less its highest diffuse shell for the heavier p block, with core potentials from Cu on. The d block's outer cores and the heavier p block's d shells are correlated, and other cores are frozen. On 14 small reactions of ours, the local approximation was 0.014 eV (0.6% of their mean size) from canonical CCSD(T) on average, and at most 0.04 eV (3%), and bound every complex a little too weakly.", "charges_and_bond_orders": "Charges, Wiberg's bond orders (both in intrinsic atomic orbitals) and frontier levels are ωB97M-V's in SMD. Atoms are numbered by their lines in that point's own structure, and angles are in degrees.", "free_energies": "A free energy adds to each method's energy the zero-point and thermal terms of a rigid rotor and harmonic oscillator, with Grimme's free-rotor entropy for soft modes, at 1 mol/L. Each state is the lowest arrangement that was found for it, with no symmetry number or entropy of conformers, so values are for one bond. Changes of conformer and of hydrogen bonds, the moves of protons away from an intermediate's centre or within the reactants' and products' complexes, and a metal's uptake of water are all taken to be fast.", "barriers_and_rates": "The barrier is the largest rise in free energy along the path, from the separate reactants, their complex, or any intermediate that is reached before that rise's top. B3LYP-D4, with estimated thermal terms, judges which minima off the path are so reached. But where such a minimum seemed deep enough to raise the barrier, and its way in lay within about 30 kJ/mol of that top, ωB97M-V at 25 °C settles it for all methods. Every method's barrier is along the path that is lowest by ωB97M-V, which needn't be its own lowest. Rates are Eyring's, with no tunnelling or recrossing. The continuum is that of pure water at 25 °C at every temperature, which is a rough stand-in for a hot or concentrated bath, and its own entropy is counted in the energy. Bringing molecules together costs a gas's entropy here, so a barrier from the separate reactants probably grows too fast with temperature, by roughly 15 kJ/mol in 100 K, and these rates give no reliable activation energy."}, "known_errors": "These calculations missed their check against measurements, in every method. On 31 measured rates of molecules in water, ωB97M-V's barriers are 13 kJ/mol (17%) off on average, which is over a hundredfold in rate. It orders 49 of 53 clearly different pairs of molecules' rates rightly, but its differences are about as far off as the measured ones are large. Against 19 etch rates of Si, Ge and their compounds, each taken as one site's barrier, it's 27 kJ/mol (30%) off, and orders only 16 of 21 clear pairs rightly, so it doesn't predict selectivities. Its 22 activation energies are 30 kJ/mol (51%) too low on average. No molecule tested an oxidation, fluoride's attack on Si, or any bond of Si or Ge but Si–O, and nothing tested HfO₂, ZrO₂, a low-k film or any III–V compound but AlN. For bonds of Ge, ωB97M-V rightly makes SiGe slower than Si in TMAH, but with a barrier 40 kJ/mol (46%) too high. That of Ge in H₂O₂ is 57 (83%) too high, which wrongly makes it slower than Si there, though it really etches far faster. The products' complex is the lowest oxidised form that was found, which may lie further steps beyond the last saddle. The search sought only the transfer of the oxidant's O, and not of its Cl, which may be much faster. In our own tests, three new searches in place of the one, with an earlier and less thorough way of following them up, moved 102 barriers by 4 kJ/mol (6%) on average, 13 of them by over 10, and by at most 26. Converging and vibrating the structures again in a triple-zeta basis on every atom moved 21 smaller cases' barriers by 1.2 kJ/mol (1.4%) on average, and by at most 4. The forces leave out the grid's response. Adding it, on a finer grid, moved 34 structures' free energies by 0.3 kJ/mol on average (0.4% of a typical barrier), and by at most 3.", "separate_reactants": {"about": "The zero of every level is the cluster alone at 1 mol/L, and the etchant together with its waters at 1 mol/L, each in the continuum.", "cluster": {"centre": "Ge2", "centre's_charge": 0.85, "centre's_neighbours": [{"atoms": "Ge2–Si5", "group": "SiH₃, which leaves", "length_ang": 2.409, "bond_order": 0.93, "charge": 0.41}, {"atoms": "Ge2–O1", "group": "OH", "length_ang": 1.83, "bond_order": 0.74, "charge": -0.89, "hydrogen_bonds_accepted": 0, "angle_from_the_leaving_atom": 109}, {"atoms": "Ge2–O3", "group": "OH", "length_ang": 1.83, "bond_order": 0.74, "charge": -0.89, "hydrogen_bonds_accepted": 0, "angle_from_the_leaving_atom": 110}, {"atoms": "Ge2–Si4", "group": "SiH₃", "length_ang": 2.398, "bond_order": 0.96, "charge": 0.44, "angle_from_the_leaving_atom": 123}], "highest_filled_eV": -9.511, "lowest_empty_eV": 0.824}, "etchant_with_its_waters": {"molecules": "HOCl + 3 H₂O", "highest_filled_eV": -10.397}}, "mechanism": "oxidation in several steps", "lowest_path_found": [{"point": "the reactants' complex", "molecules": "GeSi₂H₈O₂ + HOCl + 3 H₂O", "free_energy_at_25_C_kJ_per_mol": {"ωB97M-V": 14.6, "PBE0-D3(BJ)": 9.4, "r²SCAN-D4": 9.5, "LC-ωPBE-D3(BJ)": 13.3, "ωB97M-V in C-PCM": 13.4}, "energy_without_thermal_terms_by_ωB97M-V_kJ_per_mol": -44.0, "centre": "Ge2", "centre's_charge": 0.82, "centre's_neighbours": [{"atoms": "Ge2–Si5", "group": "SiH₃, which leaves", "length_ang": 2.406, "bond_order": 0.95, "charge": 0.43}, {"atoms": "Ge2–O1", "group": "OH", "length_ang": 1.827, "bond_order": 0.75, "charge": -0.85, "hydrogen_bonds_accepted": 1, "angle_from_the_leaving_atom": 110}, {"atoms": "Ge2–O3", "group": "OH", "length_ang": 1.841, "bond_order": 0.72, "charge": -0.83, "hydrogen_bonds_accepted": 1, "angle_from_the_leaving_atom": 104}, {"atoms": "Ge2–Si4", "group": "SiH₃", "length_ang": 2.404, "bond_order": 0.95, "charge": 0.44, "angle_from_the_leaving_atom": 123}]}, {"point": "saddle 1", "what": "Between the two ends of its descents, Si5–O6 forms, H19 moves from O6 to O9 and H22 moves from O9 to O10.", "unstable_mode_per_cm": "578i", "that_mode_mostly_changes": ["O9–H22", "O10–H22"], "free_energy_at_25_C_kJ_per_mol": {"ωB97M-V": 63.0, "PBE0-D3(BJ)": 54.9, "r²SCAN-D4": 50.6, "LC-ωPBE-D3(BJ)": 60.9, "ωB97M-V in C-PCM": 66.8}, "energy_without_thermal_terms_by_ωB97M-V_kJ_per_mol": 14.6, "centre": "Ge2", "centre's_charge": 0.83, "centre's_neighbours": [{"atoms": "Ge2–Si5", "group": "SiH₃, which leaves", "length_ang": 2.393, "bond_order": 0.94, "charge": 0.47}, {"atoms": "Ge2–O1", "group": "OH", "length_ang": 1.862, "bond_order": 0.68, "charge": -0.83, "hydrogen_bonds_accepted": 1, "angle_from_the_leaving_atom": 103}, {"atoms": "Ge2–O3", "group": "OH", "length_ang": 1.837, "bond_order": 0.74, "charge": -0.89, "hydrogen_bonds_accepted": 0, "angle_from_the_leaving_atom": 110}, {"atoms": "Ge2–Si4", "group": "SiH₃", "length_ang": 2.402, "bond_order": 0.94, "charge": 0.42, "angle_from_the_leaving_atom": 130}], "other_changing_bonds": [{"atoms": "Si5–O6", "length_ang": 2.565, "bond_order": 0.09}, {"atoms": "O6–H19", "length_ang": 1.395, "bond_order": 0.28}, {"atoms": "O9–H19", "length_ang": 1.076, "bond_order": 0.57}, {"atoms": "O9–H22", "length_ang": 1.259, "bond_order": 0.38}, {"atoms": "O10–H22", "length_ang": 1.163, "bond_order": 0.47}]}, {"point": "intermediate 1", "what": "an intermediate with the bond whole", "molecules": "GeSi₂H₈O₃Cl⁻ + H₃O⁺ + 2 H₂O", "free_energy_at_25_C_kJ_per_mol": {"ωB97M-V": 42.5, "PBE0-D3(BJ)": 36.4, "r²SCAN-D4": 30.6, "LC-ωPBE-D3(BJ)": 55.0, "ωB97M-V in C-PCM": 43.4}, "energy_without_thermal_terms_by_ωB97M-V_kJ_per_mol": -11.6, "centre": "Ge2", "centre's_charge": 0.61, "centre's_neighbours": [{"atoms": "Ge2–Si5", "group": "SiH₃(O), which leaves", "length_ang": 2.687, "bond_order": 0.56, "charge": 0.77}, {"atoms": "Ge2–O1", "group": "OH", "length_ang": 1.895, "bond_order": 0.68, "charge": -0.85, "hydrogen_bonds_accepted": 1, "angle_from_the_leaving_atom": 114}, {"atoms": "Ge2–O3", "group": "OH", "length_ang": 1.929, "bond_order": 0.62, "charge": -0.8, "hydrogen_bonds_accepted": 1, "angle_from_the_leaving_atom": 108}, {"atoms": "Ge2–Si4", "group": "SiH₃", "length_ang": 2.445, "bond_order": 0.95, "charge": 0.36, "angle_from_the_leaving_atom": 136}], "imaginary_modes_counted_as_real_per_cm": ["16i"]}, {"point": "saddle 2", "what": "Between the two ends of its descents, H25 moves from O10 to O3.", "unstable_mode_per_cm": "446i", "that_mode_mostly_changes": ["O3–H25", "O10–H25"], "free_energy_at_25_C_kJ_per_mol": {"ωB97M-V": 38.3, "PBE0-D3(BJ)": 33.1, "r²SCAN-D4": 27.4, "LC-ωPBE-D3(BJ)": 51.6, "ωB97M-V in C-PCM": 38.1}, "energy_without_thermal_terms_by_ωB97M-V_kJ_per_mol": -11.3, "note": "By ωB97M-V, with the thermal terms, it lies under a neighbouring minimum, and so is no barrier from that side.", "centre": "Ge2", "centre's_charge": 0.59, "centre's_neighbours": [{"atoms": "Ge2–Si5", "group": "SiH₃(O), which leaves", "length_ang": 2.715, "bond_order": 0.53, "charge": 0.78}, {"atoms": "Ge2–O1", "group": "OH", "length_ang": 1.89, "bond_order": 0.69, "charge": -0.84, "hydrogen_bonds_accepted": 1, "angle_from_the_leaving_atom": 114}, {"atoms": "Ge2–O3", "group": "OH", "length_ang": 1.957, "bond_order": 0.58, "charge": -0.77, "hydrogen_bonds_accepted": 1, "angle_from_the_leaving_atom": 107}, {"atoms": "Ge2–Si4", "group": "SiH₃", "length_ang": 2.447, "bond_order": 0.96, "charge": 0.36, "angle_from_the_leaving_atom": 139}], "other_changing_bonds": [{"atoms": "O3–H25", "length_ang": 1.257, "bond_order": 0.38}, {"atoms": "O10–H25", "length_ang": 1.161, "bond_order": 0.46}]}, {"point": "intermediate 2", "what": "an intermediate with the bond whole", "molecules": "GeSi₂H₉O₃Cl + 3 H₂O", "free_energy_at_25_C_kJ_per_mol": {"ωB97M-V": 28.2, "PBE0-D3(BJ)": 30.3, "r²SCAN-D4": 28.2, "LC-ωPBE-D3(BJ)": 46.5, "ωB97M-V in C-PCM": 26.3}, "energy_without_thermal_terms_by_ωB97M-V_kJ_per_mol": -28.2, "centre": "Ge2", "centre's_charge": 0.56, "centre's_neighbours": [{"atoms": "Ge2–Si5", "group": "SiH₃(O), which leaves", "length_ang": 2.81, "bond_order": 0.45, "charge": 0.82}, {"atoms": "Ge2–O1", "group": "OH₂", "length_ang": 2.026, "bond_order": 0.5, "charge": -0.69, "hydrogen_bonds_accepted": 0, "angle_from_the_leaving_atom": 102}, {"atoms": "Ge2–O3", "group": "OH", "length_ang": 1.882, "bond_order": 0.72, "charge": -0.84, "hydrogen_bonds_accepted": 1, "angle_from_the_leaving_atom": 113}, {"atoms": "Ge2–Si4", "group": "SiH₃", "length_ang": 2.454, "bond_order": 0.96, "charge": 0.37, "angle_from_the_leaving_atom": 145}]}, {"point": "saddle 3", "what": "Between the two ends of its descents, Ge2–O6 forms, Ge2–Si5 breaks and O6–Cl7 breaks.", "unstable_mode_per_cm": "108i", "that_mode_mostly_changes": ["Ge2–O6", "O6–Cl7", "Si5–O6", "Ge2–Si5"], "free_energy_at_25_C_kJ_per_mol": {"ωB97M-V": 65.6, "PBE0-D3(BJ)": 57.0, "r²SCAN-D4": 42.8, "LC-ωPBE-D3(BJ)": 82.7, "ωB97M-V in C-PCM": 66.6}, "energy_without_thermal_terms_by_ωB97M-V_kJ_per_mol": 2.9, "centre": "Ge2", "centre's_charge": 0.73, "centre's_neighbours": [{"atoms": "Ge2–Si5", "group": "SiH₃(O), which leaves", "length_ang": 2.527, "bond_order": 0.7, "charge": 0.68}, {"atoms": "Ge2–O1", "group": "OH₂", "length_ang": 1.966, "bond_order": 0.53, "charge": -0.69, "hydrogen_bonds_accepted": 0, "angle_from_the_leaving_atom": 105}, {"atoms": "Ge2–O3", "group": "OH", "length_ang": 1.834, "bond_order": 0.75, "charge": -0.83, "hydrogen_bonds_accepted": 1, "angle_from_the_leaving_atom": 109}, {"atoms": "Ge2–Si4", "group": "SiH₃", "length_ang": 2.42, "bond_order": 0.94, "charge": 0.43, "angle_from_the_leaving_atom": 134}, {"atoms": "Ge2–O6", "group": "O(Cl)(Si)", "length_ang": 2.682, "bond_order": 0.11, "charge": -0.72, "hydrogen_bonds_accepted": 1, "angle_from_the_leaving_atom": 41}], "other_changing_bonds": [{"atoms": "Si5–O6", "length_ang": 1.843, "bond_order": 0.41}, {"atoms": "O6–Cl7", "length_ang": 1.779, "bond_order": 0.9}]}, {"point": "the products' complex", "molecules": "GeSi₂H₉O₃Cl + 3 H₂O", "free_energy_at_25_C_kJ_per_mol": {"ωB97M-V": -387.9, "PBE0-D3(BJ)": -368.1, "r²SCAN-D4": -383.1, "LC-ωPBE-D3(BJ)": -378.7, "ωB97M-V in C-PCM": -393.9}, "energy_without_thermal_terms_by_ωB97M-V_kJ_per_mol": -452.6, "centre": "Ge2", "centre's_charge": 1.19, "centre's_neighbours": [{"atoms": "Ge2–Si5", "group": "SiH₃(O), which leaves", "length_ang": 3.192, "bond_order": 0, "charge": 1.01}, {"atoms": "Ge2–O1", "group": "OH₂", "length_ang": 2.042, "bond_order": 0.39, "charge": -0.71, "hydrogen_bonds_accepted": 0}, {"atoms": "Ge2–O3", "group": "OH", "length_ang": 1.818, "bond_order": 0.72, "charge": -0.83, "hydrogen_bonds_accepted": 1}, {"atoms": "Ge2–Si4", "group": "SiH₃", "length_ang": 2.388, "bond_order": 0.91, "charge": 0.47}, {"atoms": "Ge2–O6", "group": "O(Si)", "length_ang": 1.791, "bond_order": 0.73, "charge": -0.97, "hydrogen_bonds_accepted": 0}, {"atoms": "Ge2–Cl7", "group": "Cl", "length_ang": 2.463, "bond_order": 0.49, "charge": -0.57, "hydrogen_bonds_accepted": 0}]}], "barrier": {"at_25_C_kJ_per_mol": {"ωB97M-V": 65.6, "PBE0-D3(BJ)": 57.0, "r²SCAN-D4": 50.6, "LC-ωPBE-D3(BJ)": 82.7, "ωB97M-V in C-PCM": 66.8}, "range_over_the_methods_kJ_per_mol": 32.1, "that_range_as_percent_of_ωB97M-V's_barrier": 49, "by_ωB97M-V_it_runs": "from the separate reactants to saddle 3", "its_parts_by_ωB97M-V_kJ_per_mol": {"energy_in_a_vacuum": -10.8, "the_continuum": 13.7, "zero_point_energy": 7.0, "thermal_enthalpy": -1.7, "minus_T_times_entropy": 57.4}, "the_same_rise_by_the_structures'_B3LYP-D4_kJ_per_mol": 53.0}, "rates": [{"celsius": 25, "barrier_by_ωB97M-V_kJ_per_mol": 65.6, "log10_of_the_rate_per_second_with_1_mol_per_L_of_etchant": {"ωB97M-V": 1.3, "PBE0-D3(BJ)": 2.8, "r²SCAN-D4": 3.9, "LC-ωPBE-D3(BJ)": -1.7, "ωB97M-V in C-PCM": 1.1}, "log10_of_the_dilute_rate_constant_from_the_separate_reactants_by_ωB97M-V_L_per_mol_s": 1.3}, {"celsius": 80, "barrier_by_ωB97M-V_kJ_per_mol": 76.6, "log10_of_the_rate_per_second_with_1_mol_per_L_of_etchant": {"ωB97M-V": 1.5, "PBE0-D3(BJ)": 2.8, "r²SCAN-D4": 3.8, "LC-ωPBE-D3(BJ)": -1.0, "ωB97M-V in C-PCM": 1.4}}], "another_path": {"mechanism": "oxidation in several steps", "points": ["the reactants' complex", {"point": "saddle 4", "what": "Between the two ends of its descents, Si5–O6 forms.", "unstable_mode_per_cm": "60i", "that_mode_mostly_changes": ["Si5–O6"], "free_energy_at_25_C_kJ_per_mol": {"ωB97M-V": 70.6, "PBE0-D3(BJ)": 66.9, "r²SCAN-D4": 63.6, "LC-ωPBE-D3(BJ)": 74.6, "ωB97M-V in C-PCM": 71.2}, "energy_without_thermal_terms_by_ωB97M-V_kJ_per_mol": 4.8, "centre": "Ge2", "centre's_charge": 0.8, "centre's_neighbours": [{"atoms": "Ge2–Si5", "group": "SiH₃(O), which leaves", "length_ang": 2.391, "bond_order": 0.92, "charge": 0.52}, {"atoms": "Ge2–O1", "group": "OH", "length_ang": 1.834, "bond_order": 0.74, "charge": -0.83, "hydrogen_bonds_accepted": 1, "angle_from_the_leaving_atom": 113}, {"atoms": "Ge2–O3", "group": "OH₂", "length_ang": 1.943, "bond_order": 0.55, "charge": -0.7, "hydrogen_bonds_accepted": 0, "angle_from_the_leaving_atom": 105}, {"atoms": "Ge2–Si4", "group": "SiH₃", "length_ang": 2.406, "bond_order": 0.95, "charge": 0.44, "angle_from_the_leaving_atom": 130}], "other_changing_bonds": [{"atoms": "Si5–O6", "length_ang": 2.38, "bond_order": 0.14}]}, "intermediate 2", "saddle 3", "the products' complex"], "barrier_at_25_C_kJ_per_mol": {"ωB97M-V": 70.6, "PBE0-D3(BJ)": 66.9, "r²SCAN-D4": 63.6, "LC-ωPBE-D3(BJ)": 82.7, "ωB97M-V in C-PCM": 71.2}}, "ways_into_side_wells": [{"from": "the reactants' complex", "to": "an adduct", "point": "saddle 5", "what": "Between the two ends of its descents, Ge2–O6 forms, H21 moves from O8 to O3, H24 moves from O6 to O10 and H25 moves from O10 to O8.", "unstable_mode_per_cm": "623i", "that_mode_mostly_changes": ["O10–H25", "O8–H25"], "free_energy_at_25_C_kJ_per_mol": {"ωB97M-V": 71.5, "PBE0-D3(BJ)": 64.8, "r²SCAN-D4": 52.6, "LC-ωPBE-D3(BJ)": 72.9, "ωB97M-V in C-PCM": 73.2}, "energy_without_thermal_terms_by_ωB97M-V_kJ_per_mol": 18.6, "centre": "Ge2", "centre's_charge": 0.84, "centre's_neighbours": [{"atoms": "Ge2–Si5", "group": "SiH₃, which leaves", "length_ang": 2.403, "bond_order": 0.93, "charge": 0.41}, {"atoms": "Ge2–O1", "group": "OH", "length_ang": 1.943, "bond_order": 0.54, "charge": -0.9, "hydrogen_bonds_accepted": 1, "angle_from_the_leaving_atom": 94}, {"atoms": "Ge2–O3", "group": "OH", "length_ang": 1.85, "bond_order": 0.69, "charge": -0.81, "hydrogen_bonds_accepted": 1, "angle_from_the_leaving_atom": 114}, {"atoms": "Ge2–Si4", "group": "SiH₃", "length_ang": 2.404, "bond_order": 0.93, "charge": 0.41, "angle_from_the_leaving_atom": 129}, {"atoms": "Ge2–O6", "group": "O(Cl)", "length_ang": 2.23, "bond_order": 0.3, "charge": -0.72, "hydrogen_bonds_accepted": 1, "angle_from_the_leaving_atom": 84}], "other_changing_bonds": [{"atoms": "O3–H21", "length_ang": 1.514, "bond_order": 0.2}, {"atoms": "O6–H24", "length_ang": 1.502, "bond_order": 0.21}, {"atoms": "O8–H21", "length_ang": 1.033, "bond_order": 0.64}, {"atoms": "O8–H25", "length_ang": 1.197, "bond_order": 0.43}, {"atoms": "O10–H24", "length_ang": 1.04, "bond_order": 0.64}, {"atoms": "O10–H25", "length_ang": 1.219, "bond_order": 0.41}]}], "net_reaction": {"about": "That bond's reaction with the neutral reagent, between separate molecules in the continuum with no explicit water, each at 1 mol/L but for water, which is pure. The path's own products may differ from these, as by taking up water. Against eight measured equilibria, ωB97M-V's net reactions are 28 kJ/mol (109%) too favourable for the four in which HF replaces a borate's OH, and 6 (47%) off on average for the rest.", "smiles": "OCl + [OH][Ge]([OH])([SiH3])[SiH3] >> Cl + [OH][Ge]([OH])([SiH3])[O][SiH3]", "free_energy_at_25_C_kJ_per_mol": {"ωB97M-V": -371.7, "PBE0-D3(BJ)": -351.3, "r²SCAN-D4": -367.1, "LC-ωPBE-D3(BJ)": -368.9, "CCSD(T)": -374.7, "ωB97M-V in C-PCM": -375.1}, "energy_without_thermal_terms_by_ωB97M-V_kJ_per_mol": -377.4}, "other_saddles_or_held_points": {"about": "These are the structures' own B3LYP-D4 energies, with no thermal terms, above the reactants' complex. None is on the paths above.", "list": [{"between": ["the products' complex", "intermediate 1"], "is_a_saddle": true, "energy_kJ_per_mol": 53.0, "changing_bonds_ang": ["Ge–Si 2.52", "Ge–O 2.68", "Si–O 1.82", "O–Cl 1.83"]}, {"between": ["the products' complex", "an adduct"], "is_a_saddle": true, "energy_kJ_per_mol": 58.3, "changing_bonds_ang": ["Ge–Si 2.49", "Ge–Cl 3.52", "Si–O 2.19", "O–Cl 1.89"]}]}, "starts_in_the_search": 8407, "series": ["Ge–SiH₃, with OH or SiH₃ on the centre, in which what changes is the number of SiH₃ groups on the centre", "Ge(SiH₃)–SiH₃, with H or OH on the centre, in which what changes is the number of OH groups on the centre", "Ge(SiH₃)–SiH₃, with OH or F on the centre, in which what changes is the number of F groups on the centre", "M(OH)₂ with two M′H₃ groups, one of which leaves, in which what changes is the elements M and M′", "Ge(SiH₃)(OH)₂–SiH₃ with each etchant"], "structures_ang": {"the separate cluster": ["O -0.869 -1.745 0.795", "Ge -0.064 -0.153 0.389", "O 0.074 0.758 1.970", "Si 2.197 -0.765 -0.128", "Si -1.464 1.079 -1.136", "H -1.830 -1.659 0.901", "H -0.764 1.171 2.234", "H 2.761 -1.532 1.010", "H 2.994 0.466 -0.354", "H 2.204 -1.599 -1.355", "H -0.835 2.392 -1.423", "H -1.609 0.303 -2.392", "H -2.795 1.282 -0.510"], "the reactants' complex": ["O 0.273 -1.027 -1.092", "Ge 0.120 -0.671 0.694", "O -0.263 1.127 0.787", "Si -1.810 -1.930 1.380", "Si 2.263 -0.860 1.769", "O 1.417 2.615 -0.427", "Cl 2.441 3.235 0.786", "O -1.967 -0.161 -2.388", "O -2.670 1.540 -0.370", "O 2.359 0.499 -2.035", "H 1.048 -0.549 -1.483", "H -3.397 1.161 0.148", "H -1.455 -3.371 1.405", "H -2.914 -1.697 0.417", "H -2.214 -1.488 2.738", "H 2.643 -2.294 1.818", "H 3.269 -0.095 0.994", "H 2.160 -0.320 3.147", "H 0.725 2.043 0.082", "H -2.552 -0.922 -2.518", "H -1.149 -0.532 -1.968", "H -1.168 1.327 0.421", "H -2.528 0.906 -1.119", "H 3.209 0.173 -1.700", "H 2.160 1.290 -1.487"], "saddle 1": ["O 1.038 1.635 -0.014", "Ge 0.983 0.451 1.422", "O 1.744 1.422 2.783", "Si 2.694 -1.191 1.036", "Si -1.364 0.189 1.803", "O -0.844 -1.799 0.270", "Cl -0.254 -3.205 1.017", "O -2.610 1.702 -2.103", "O -0.039 -1.535 -2.048", "O -0.080 0.878 -2.245", "H 1.940 1.943 -0.202", "H 1.132 2.080 3.150", "H 2.458 -1.911 -0.235", "H 2.780 -2.140 2.171", "H 3.973 -0.438 0.938", "H -1.678 1.389 2.650", "H -1.706 -0.978 2.643", "H -2.179 0.360 0.580", "H -0.380 -1.715 -1.043", "H -3.006 1.313 -1.306", "H -3.166 1.386 -2.834", "H -0.077 -0.284 -2.186", "H -0.686 -1.940 -2.646", "H -1.032 1.186 -2.212", "H 0.356 1.202 -1.390"], "intermediate 1": ["O -1.659 -0.457 0.936", "Ge -0.435 0.926 0.514", "O 0.080 0.360 -1.256", "Si 1.490 -0.059 1.654", "Si -1.553 3.363 0.328", "O -2.388 4.954 0.354", "Cl -2.263 5.865 -1.095", "O -1.086 -2.926 0.172", "O 2.993 -2.508 -1.169", "O 0.461 -2.044 -1.677", "H -2.569 -0.186 0.740", "H -0.478 0.769 -1.937", "H 1.358 0.111 3.129", "H 1.661 -1.515 1.386", "H 2.750 0.623 1.244", "H -2.006 3.152 1.726", "H -0.182 3.846 0.035", "H -2.288 2.758 -0.812", "H 3.128 -2.570 -0.209", "H -1.343 -2.021 0.523", "H -0.620 -3.365 0.901", "H -0.109 -2.490 -0.949", "H 3.322 -3.349 -1.524", "H 1.430 -2.248 -1.480", "H 0.306 -0.989 -1.534"], "saddle 2": ["O -1.681 -0.394 0.937", "Ge -0.373 0.929 0.605", "O 0.137 0.395 -1.207", "Si 1.469 -0.248 1.708", "Si -1.384 3.441 0.420", "O -2.165 5.051 0.432", "Cl -1.941 5.978 -0.994", "O -1.277 -2.869 0.050", "O 2.895 -2.608 -1.256", "O 0.368 -1.948 -1.759", "H -2.570 -0.056 0.744", "H -0.385 0.854 -1.884", "H 1.315 -0.151 3.187", "H 1.548 -1.695 1.358", "H 2.777 0.374 1.357", "H 0.020 3.864 0.206", "H -2.073 2.863 -0.760", "H -1.902 3.202 1.788", "H 3.014 -2.743 -0.302", "H -1.468 -1.969 0.443", "H -0.850 -3.375 0.758", "H -0.223 -2.410 -1.079", "H 3.175 -3.444 -1.662", "H 1.312 -2.226 -1.570", "H 0.263 -0.817 -1.519"], "intermediate 2": ["O 1.150 -0.008 0.394", "Ge -0.868 0.075 0.562", "O -1.287 -0.986 -0.934", "Si -0.968 -1.749 2.202", "Si -1.358 2.810 0.149", "O -1.776 4.510 -0.118", "Cl -0.521 5.453 -0.805", "O 2.102 1.869 -1.219", "O 2.211 -2.317 -0.181", "O 0.050 -3.237 -1.509", "H 1.525 0.689 -0.221", "H -1.449 -0.430 -1.713", "H -0.291 -1.348 3.467", "H -2.392 -2.039 2.535", "H -0.346 -3.019 1.733", "H -2.695 2.514 0.705", "H -0.203 2.946 1.062", "H -1.039 2.384 -1.233", "H 1.585 -0.898 0.173", "H 1.442 2.078 -1.900", "H 2.224 2.702 -0.736", "H -0.412 -3.972 -1.079", "H 2.358 -2.832 0.627", "H 1.456 -2.768 -0.648", "H -0.501 -2.430 -1.312"], "saddle 3": ["O -0.439 0.729 -0.960", "Ge -0.018 -0.131 0.757", "O 0.737 1.335 1.562", "Si 1.920 -1.482 0.231", "Si -2.259 -0.604 1.824", "O -2.010 -1.915 0.553", "Cl -3.238 -3.202 0.506", "O 1.626 1.599 -2.202", "O -2.039 -0.979 -2.099", "O 2.626 2.636 0.077", "H -1.049 0.153 -1.529", "H 0.074 1.891 2.004", "H 2.212 -2.346 1.402", "H 3.099 -0.633 -0.073", "H 1.586 -2.329 -0.941", "H -2.024 0.726 2.549", "H -2.223 -1.512 3.003", "H -3.643 -0.298 1.349", "H -2.909 -0.627 -2.344", "H 2.187 0.883 -2.539", "H 2.116 1.980 -1.423", "H 1.977 2.195 0.680", "H -2.171 -1.419 -1.229", "H 3.494 2.308 0.357", "H 0.367 1.043 -1.516"], "the products' complex": ["O 0.752 -0.381 -1.146", "Ge -0.442 -0.808 0.454", "O -1.466 0.619 -0.017", "Si -0.815 -3.071 -0.215", "Si 1.168 0.224 3.009", "O 0.945 -0.294 1.463", "Cl -1.889 -1.183 2.412", "O -0.114 2.991 0.409", "O -0.604 -0.489 -3.433", "O 2.018 1.907 -0.870", "H 0.264 -0.395 -2.020", "H -2.260 0.644 0.543", "H -0.113 -3.354 -1.489", "H -2.277 -3.239 -0.370", "H -0.292 -3.924 0.876", "H 1.090 -0.893 3.982", "H 0.196 1.276 3.391", "H 2.537 0.796 3.056", "H 2.198 2.359 -1.708", "H -0.670 2.189 0.257", "H -0.573 3.711 -0.050", "H -1.519 -0.201 -3.284", "H -0.682 -1.410 -3.729", "H 1.298 2.432 -0.435", "H 1.250 0.495 -1.084"], "saddle 4": ["O 1.976 0.956 0.379", "Ge 0.805 -0.277 -0.310", "O -0.693 0.927 -0.589", "Si 0.166 -1.534 1.640", "Si 1.395 -1.028 -2.502", "O -0.683 -2.053 -1.954", "Cl -0.656 -3.584 -1.223", "O 1.158 2.486 2.472", "O -2.648 -0.455 -1.500", "O -1.342 2.253 1.507", "H 2.462 1.445 -0.305", "H -1.540 0.448 -0.931", "H 0.387 -0.654 2.815", "H 1.009 -2.746 1.757", "H -1.267 -1.891 1.539", "H 2.670 -0.268 -2.754", "H 0.478 -0.532 -3.552", "H 1.810 -2.447 -2.557", "H -0.466 2.409 1.954", "H -0.962 1.480 0.237", "H 1.534 1.923 1.749", "H -1.993 -1.211 -1.677", "H -3.221 -0.763 -0.781", "H 1.312 1.985 3.288", "H -1.690 3.133 1.297"], "saddle 5": ["O -0.667 2.240 0.151", "Ge 0.471 0.692 -0.136", "O -0.986 -0.258 -0.767", "Si 1.862 1.656 -1.843", "Si 0.926 0.374 2.202", "O 1.565 -1.237 -0.371", "Cl 1.745 -1.840 -1.959", "O -1.751 -2.238 0.631", "O -2.791 1.868 -1.397", "O 0.480 -3.072 1.001", "H -0.159 3.061 0.237", "H -1.711 0.348 -1.035", "H 1.226 1.479 -3.174", "H 1.962 3.113 -1.563", "H 3.227 1.077 -1.860", "H 1.402 1.675 2.740", "H 1.936 -0.670 2.501", "H -0.355 0.022 2.868", "H 0.615 -3.948 0.604", "H -2.138 -1.922 1.465", "H -1.514 -1.402 0.073", "H -3.593 1.872 -0.853", "H -2.070 2.209 -0.801", "H 0.997 -2.378 0.425", "H -0.678 -2.720 0.857"]}, "run_times": ["search by a learned potential (OrbMol-v2) plus a model of solvation (25 atoms): 511 s on 32 vCPUs (Intel Xeon).", "convergence of saddles, with the descents to their ends, by B3LYP-D4 in C-PCM water, in PySCF, 7 runs (25 atoms): 551 to 1,377 s each on 8 vCPUs (AMD EPYC, Intel Xeon).", "relaxation of the lowest candidates by B3LYP-D4 in C-PCM water, in PySCF, 5 runs (25 atoms): 192 to 621 s each on 8 vCPUs (AMD EPYC, Intel Xeon).", "vibrations by B3LYP-D4 in C-PCM water, in PySCF, 12 runs (13 to 25 atoms): 110 to 1,361 s each on 16 vCPUs (AMD EPYC, Intel Xeon).", "def2-TZVPD single points in PySCF, in four functionals in SMD water, and in ωB97M-V also in C-PCM and a vacuum, 17 runs (2 to 25 atoms): 9 to 1,371 s each on 4 vCPUs (AMD EPYC, Intel Xeon).", "search by a learned potential (OrbMol-v2) plus a model of solvation, 4 runs (12 to 14 atoms): 35 to 254 s each on 16 vCPUs (AMD EPYC).", "relaxation of the lowest candidates by B3LYP-D4 in C-PCM water, in PySCF, 5 runs (2 to 14 atoms): 16 to 191 s each on 4 vCPUs (AMD EPYC).", "vibrations by B3LYP-D4 in C-PCM water, in PySCF, 3 runs (2 to 12 atoms): 7 to 210 s each on 4 vCPUs (AMD EPYC).", "search by a learned potential (OrbMol-v2) plus a model of solvation, 2 runs (2 to 3 atoms): 9 to 51 s each on 4 vCPUs (AMD EPYC)."]}